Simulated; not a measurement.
{"formula": "Yb2CoRuO6", "space_group": "P-1", "property": "plasma frequency and Fermi velocity", "method": {"name": "r²SCAN+U (U = 2.3 eV on Co)", "program": "The DFT code and BoltzTraP2 26.3.1", "known_error": "In our tests on 28 metals, its plasma frequencies missed the measured ones by 13% in the median and were mostly too high, most of all in the magnets Fe and FeSn, at 1.7 and 2.6 times the measured."}, "notes": ["BoltzTraP2 interpolated the bands from 2457 irreducible k-points. The sums over the Fermi surface are at 300 K, without spin–orbit coupling. The plasma frequency is Drude's, unscreened. All electrons are taken to have one mean free path λ, which isn't calculated. Correlations that make electrons heavier are left out.", "These figures depend on the U, and this method can leave a real Mott insulator metallic.", "These are the figures of the magnetic order that is given, and can change much with that order.", "The remaining notes are on the crystal's structure and ground state.", "The crystal's structure is within 0.1 Å of space group C2/m.", "r²SCAN binds trivalent Yb too weakly, by about 0.6 eV for each Yb atom beyond its usual error, and divalent YbCl₂ by 0.4, in our tests against measurement. It also puts Yb's filled 4f levels too high, which narrows the gap of a compound of divalent Yb or closes it.", "The magnetic orders were compared without spin–orbit coupling, which is strong on Ru, and can change which is lowest.", "r²SCAN+U can choose the wrong magnetic order, or give one to a crystal that really has none."], "caution": "The crystal's structure or ground state is in some doubt; see the notes after the results.", "structure": {"cell": {"a": 5.501, "b": 5.405, "c": 5.476, "alpha": 119.95, "beta": 91.44, "gamma": 119.14}, "sites": [["Yb", "2i", 0.2809, 0.5267, 0.7771], ["Co", "1a", 0, 0, 0], ["Ru", "1f", 0.5, 0, 0.5], ["O", "2i", 0.1441, 0.8813, 0.6152], ["O", "2i", 0.3233, 0.5069, 0.1806], ["O", "2i", 0.3282, 0.0091, 0.1877]], "relaxed_in": "r²SCAN+U (U = 2.3 eV on Co)", "starting_structure": "a calculated one from the Alexandria database"}, "values": {"plasma_frequency_eV": 0.67, "rms_fermi_velocity_1e5_m_per_s": 0.43, "resistivity_times_mean_free_path_1e-16_ohm_m2": 51.7, "lowest_plasma_frequency_eV": 0.34, "highest_plasma_frequency_eV": 0.86, "resistivity_times_mean_free_path_along_best_axis_1e-16_ohm_m2": 33.2, "resistivity_times_mean_free_path_along_worst_axis_1e-16_ohm_m2": 180, "spin_polarisation_of_current_percent": -100}, "ground_state": {"method": "r²SCAN+U", "program": "dft", "energy_above_hull_meV_per_atom": 77, "magnetic_order": "ferrimagnetic"}, "notes_on_the_results": {"notes": ["The plasma frequency is 0.86 eV at 4° from b, 0.69 at 21° from the normal to the ab plane and 0.34 normal to the bc plane, with a root mean square of 0.67.", "The resistivity times λ is 33.2 × 10⁻¹⁶ Ω m² along b, 44.8 at 22° from the normal to the ab plane and 180 at 2° from the normal to the bc plane, with a harmonic mean of 51.7.", "The mean plasma frequency is 0.00 eV for the majority spin and 0.67 eV for the minority spin, which add in squares. In these sums the two spins have 0.00 and 1.07 states per eV and atom. With one relaxation time, the current's spin polarisation is 100%, in favour of the minority spin.", "The remaining notes are on the crystal's structure and ground state.", "Another structure of this formula, one built by analogy with a form of La₂CoRuO₆, in space group P2_1/c, lies 71 meV per atom below the crystal.", "The crystal comes out as a metal with its U, which suits insulators: a U favours moments, and an order of charges or orbitals that would open a gap can be missed."]}, "run_times": {"this_property": ["r²SCAN+U single point with band energies, 9 runs (10 atoms, 900 k-points, spin-polarised): from 2.8 min to 9.3 min (both of those: bands at 434 k-points) on 16 vCPUs, summing to 52 min.", "BoltzTraP2, band interpolation and Boltzmann transport, 3 runs (10 atoms, 5 bands): from 3 s (365 irreducible k-points) to 25 s (2,457 irreducible k-points) on 4 vCPUs (AMD EPYC), summing to 32 s.", "Together these used 14 vCPU-hours."]}}